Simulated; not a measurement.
{"step": "C2H6* → C2H5* + H*", "face": "HfSi(210)", "about": "Part of a network of reactions for the thermal atomic layer deposition of HfSi on itself. The slab was cut from the crystal at rev-vdW-DF2's lattice (a = 6.878, b = 3.778, c = 5.234 Å), and is 6.0 Å thick, with its lowest 42% of atoms held and Si outermost. In rev-vdW-DF2 it had the lowest surface energy of 39 endings of 9 low-index faces that aren't polar, each in its smallest cell, at chemical potentials midway between those of the film's equilibria with its two neighbouring solids. In rev-vdW-DF2's tests of this slab with Cl, CO and an adatom, a finer k-mesh than the energies' moved an energy of adsorption by up to 0.004 eV (0.2%), a wider cell (where the site was the same) by 0.009 eV (0.5%), and more held layers by 0.07 eV (4.1%), where the percentages are of those energies' mean size.", "method": "Plane-wave PAW DFT in our DFT code. rev-vdW-DF2 made the structures and vibrations, from starts that learned potentials proposed, and r²SCAN+rVV10, optB88-vdW and RPBE are single points on those structures. optB88-vdW is close kin to rev-vdW-DF2, so their agreement shows little, and RPBE has no dispersion, so it binds large fragments too weakly. A star marks what is adsorbed. Each fragment is alone in its cell on a clean face, where a film that grows is crowded and rough. Energies are electronic, with no zero-point energy unless they say so. The slab is Hf24Si24, with its lowest 20 atoms held, in a cell of 1.07 nm² by 22.5 Å, with a dipole correction. Its k-mesh is 2×2 shifted for structures and 3×3 for energies, which are extrapolated from a Gaussian smearing of 0.2 eV. Each energy had a search for lower electronic states. rev-vdW-DF2's also tested for a magnet, and the other methods have spin only where it found one. Wavenumbers are with the slab held still, so by the reduced mass the stretch of a bond to one of its atoms is too low, by up to about half where that atom is much the lighter. Reactants and products are each at their lowest found, and apart, from runs that aren't among those timed here. Free molecules and solids were relaxed in rev-vdW-DF2 too, in cells and meshes of their own, and each method has one cutoff for them and the slab. Atoms count as bonded within 1.22 times the sum of their covalent radii plus 0.1 Å, and hollows of different stacking aren't told apart.", "search": "The learned potential PET-MAD began 18 scans and 40 guesses with the bonds half made, and refined the lowest, which it also tried at 24 other places. Another learned potential climbed from 32 copies of the lowest tops. DFT tried 4 of the lowest paths, and a lower one may exist. Moves between sites and conformers are taken to be faster than the step. One calculator jumped between all these structures, which is the likely cause of any warning on its trajectory's energy.", "known_errors": ["Against 15 barriers of small molecules on Ru, Rh, Ir and NiAl, derived from measurements (three are those of functionals that match molecular beams, one of them RPBE), the mean absolute error was 0.41 eV (46% of the mean size) in rev-vdW-DF2, 0.50 (55%) in r²SCAN+rVV10, 0.35 (39%) in optB88-vdW and 0.16 (18%) in RPBE. On average rev-vdW-DF2 put the 7 from the gas 0.56 eV (77%) too low, the 5 splittings on the surface 0.29 eV (31%) too low and the 3 recombinations 0.28 eV (22%) too high. In rev-vdW-DF2, 29 differences between them of over 0.2 eV (0.87 on average) were 58% off, and 86% had the right sign. So rev-vdW-DF2 missed our pass mark (0.2 eV and 25%, with differences under 50% off and 85% right in sign). RPBE met it. Trends between faces are barely tested. No measured case had a halogen, a precursor or a large ligand, or was on Mo or a silicide.", "A random 162 steps were searched again on PET-MAD alone, about three times as hard and from another seed. In rev-vdW-DF2 its top was over 0.1 eV lower (about 14% of a typical barrier) in 24, and that much higher in 11. Only 10 of the lower ones were converged saddles that lead to the products, and those were at most 0.5 eV lower.", "As a test of the program alone, VASP made r²SCAN+rVV10 single points on the same structures for 1099 steps of smaller fragments without spin. Its barriers differed from our DFT code's by a mean 0.004 eV (0.6% of their mean size), and by at most 0.03."], "outcome": "The top is a saddle that was converged on DFT's forces, with a negative curvature along its mode. DFT relaxations from its two sides gave the structures before and after it. Those could stop at 0.05 eV/Å, so either may be a shelf and no true minimum.", "top_above_the_reactants_eV": {"rev-vdW-DF2": 1.08, "r²SCAN+rVV10": 1.16, "optB88-vdW": 1.13, "RPBE": 1.3, "range": "0.22 eV, 19% of their mean size (0.08 eV without RPBE)"}, "top_above_the_free_molecule_eV": {"rev-vdW-DF2": 0.66, "r²SCAN+rVV10": 0.67, "optB88-vdW": 0.68, "RPBE": 1.37, "range": "0.71 eV, 84% of their mean size (0.02 eV without RPBE)", "signs": "agree"}, "reaction_energy_eV": {"rev-vdW-DF2": 0.6, "r²SCAN+rVV10": 0.66, "optB88-vdW": 0.65, "RPBE": 0.87, "range": "0.27 eV, 39% of their mean size (0.06 eV without RPBE)", "signs": "agree"}, "rates": {"about": "By transition-state theory, at kT/h over the highest in free energy of the top and the two sides, with no tunnelling, diffusion or count of equivalent paths. Where two fragments meet, a constant is per site, and is to be multiplied by both coverages. The adsorbate's atoms vibrate harmonically on a rigid slab, with imaginary modes and those under 50 cm⁻¹ raised to that, which understates the entropy of what is loosely bound.", "°C": [200, 300, 400], "forward": {"rev-vdW-DF2_zero_point_change_to_the_top_eV": -0.19, "rev-vdW-DF2_prefactor_over_the_top_at_300_°C_per_s": "1.1e+12", "log10_rate_constant_per_s": {"rev-vdW-DF2": [2.5, 4.2, 5.4], "r²SCAN+rVV10": [1.7, 3.5, 4.8], "optB88-vdW": [2.0, 3.8, 5.1], "RPBE": [0.1, 2.2, 3.7], "range": [2.4, 2.0, 1.7], "range_without_RPBE": [0.8, 0.7, 0.6]}}, "backward": {"rev-vdW-DF2_zero_point_change_to_the_top_eV": -0.06, "rev-vdW-DF2_prefactor_over_the_top_at_300_°C_per_s": "1.5e+13", "log10_rate_constant_per_s": {"rev-vdW-DF2": [8.6, 9.5, 10.1], "r²SCAN+rVV10": [8.4, 9.3, 9.9], "optB88-vdW": [8.6, 9.5, 10.1], "RPBE": [9.1, 9.9, 10.4], "range": [0.7, 0.6, 0.5], "range_without_RPBE": [0.2, 0.2, 0.2]}}, "from_the_gas": {"about": "Of an ideal gas that is trapped at every collision, and then either leaves or takes this step, on 15 sites a nm².", "collisions_per_site_and_s_at_10_Pa": [15000.0, 13000.0, 12000.0], "log10_chance_per_collision": {"rev-vdW-DF2": [-8.4, -7.3, -6.5], "r²SCAN+rVV10": [-8.5, -7.4, -6.6], "optB88-vdW": [-8.6, -7.5, -6.6], "RPBE": [-15.9, -13.5, -11.8], "range": [7.5, 6.2, 5.3], "range_without_RPBE": [0.2, 0.2, 0.1]}}}, "in_rev-vdW-DF2": {"apart": {"C2H6*": "C to 1 Hf", "C2H5*": "C to 1 Hf and 1 Si; H to 1 Hf", "H*": "H to 2 Hf"}, "along_the_path": {"before": {"eV_against_the_top_on_the_structures_mesh": -1.09, "parting_C5–H7_Å": 1.12, "bonded": "C to 1 Hf"}, "top": {"eV_against_the_top_on_the_structures_mesh": 0.0, "parting_C5–H7_Å": 1.71, "bonded": "C to 1 Hf; H to 2 Hf"}, "after": {"eV_against_the_top_on_the_structures_mesh": -0.33, "parting_C5–H7_Å": 2.59, "bonded": "C to 1 Hf; H to 2 Hf and 1 Si"}}, "at_the_top": {"bonds_to_the_slab_Å": {"C5–Hf(s)": [2.37], "H7–Hf(s)": [1.94, 2.33]}, "own_bonds_Å": {"C1–H2": 1.1, "C1–H3": 1.1, "C1–H4": 1.1, "C1–C5": 1.52, "C5–H6": 1.12, "C5–H8": 1.1}, "bader_charge_e": -0.59, "bader_charges_e": {"C1": 0.03, "H2": -0.0, "H3": -0.01, "H4": -0.02, "C5": -0.3, "H6": -0.03, "H7": -0.27, "H8": 0.01}, "work_function_eV": {"clean": 4.4, "with_it": 4.25}, "d_band_centre_of_the_bonded_atoms_when_clean_eV": 1.42, "largest_move_of_a_slab_atom_Å": 0.19, "wavenumbers_cm-1": "966i 77 80 150 202 231 320 586 645 850 946 999 1113 1181 1349 1363 1422 1432 1495 2734 2901 2951 2970 3003", "structure_Å": "C1 0.00 0.00 2.64; H2 -0.02 0.07 3.74; H3 -0.04 -1.07 2.38; H4 0.97 0.39 2.30; C5 -1.16 0.74 2.00; H6 -1.05 1.85 2.10; H7 -1.66 -0.19 0.65; H8 -2.12 0.48 2.48; Hf(s) -1.14 1.44 -0.26; Hf(s) -3.22 -1.03 -0.86"}}, "notes": ["No barrier was sought between the gas and its adsorbed state."], "run_times": ["a search for a fragment's poses with the learned potential PET-MAD (56 atoms): 219 s on 16 vCPUs (Intel Xeon).", "a search for a step's saddles with the learned potential PET-MAD (56 atoms): 538 s on 16 vCPUs (Intel Xeon).", "rev-vdW-DF2 search for a saddle and its ends in our DFT code, with the learned potential PET-MAD choosing the steps, 2 runs (56 atoms): 449 to 1,235 s each on 16 vCPUs (AMD EPYC, Intel Xeon).", "rev-vdW-DF2 relaxation of a slab in our DFT code (48 atoms): 69 s on 16 vCPUs (Intel Xeon).", "rev-vdW-DF2 single point on a slab in our DFT code, with a search for lower electronic states, 3 runs (48 to 56 atoms): 25 to 248 s each on 16 vCPUs (AMD EPYC, Intel Xeon).", "r²SCAN+rVV10 single point on a slab in our DFT code, with a search for lower electronic states, 2 runs (48 to 56 atoms): 90 to 156 s each on 16 vCPUs (AMD EPYC, Intel Xeon).", "optB88-vdW single point on a slab in our DFT code, with a search for lower electronic states, 2 runs (48 to 56 atoms): 50 to 66 s each on 16 vCPUs (AMD EPYC).", "RPBE single point on a slab in our DFT code, with a search for lower electronic states, 2 runs (48 to 56 atoms): 24 to 82 s each on 16 vCPUs (AMD EPYC, Intel Xeon).", "searches for saddles and their ends with a learned potential, and not DFT (56 atoms): 37 s on one shared H100.", "rev-vdW-DF2 force constants of an adsorbate by finite differences in our DFT code, 2 runs (56 atoms): 304 to 319 s each on 16 vCPUs (AMD EPYC)."]}